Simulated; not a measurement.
{"material": "amorphous Ni₈₃N₁₇", "nominal_atomic_percent": {"N": 17.0, "Ni": 83.0}, "how_its_cells_were_made": "The learned potential PET-MAD-S 1.6 cooled 6 melts of about 100 atoms (starting temperature 1900 to 2200 K) at 43 to 140 K/ps, with its pressure corrected to DFT's, to 45% of their starting temperature, and then to 300 K in a few ps. VASP, in r²SCAN at one k-point, with collinear spin from a ferromagnetic start, then relaxed each glass's atoms and volume at 0 K. Springs keep nitrogen atoms from pairing while a cell is hot, so a real melt might lose that nitrogen as gas. So fast a quench leaves more disorder than a real glass has, and the composition may really crystallise or unmix.", "cell": "Number 1 of 6. One cell's values scatter about the glass's.", "atoms_in_the_cell": {"N": 18, "Ni": 86}, "structure": {"method": "A learned potential's quench, relaxed in r²SCAN by VASP.", "cubic_cell_side_angstrom": 10.234, "positions_angstrom": {"N": [[7.26, 8.91, 4.34], [3.96, 4.52, 7.78], [6.68, 5.98, 2.01], [9.25, 8.19, 10.09], [1.58, 8.1, 8.45], [7.07, 0.9, 1.27], [6.98, 3.27, 6.16], [0.71, 5.43, 9.21], [8.37, 3.33, 9.31], [4.62, 3.33, 0.71], [5.25, 0.55, 7.44], [9.63, 4.24, 1.93], [0.6, 0.94, 7.12], [3.67, 4.84, 2.83], [5.95, 7.07, 8.98], [1.75, 7.34, 1.63], [1.31, 2.2, 0.01], [4.58, 7.88, 6.06]], "Ni": [[0.98, 5.78, 0.83], [5.47, 1.72, 0.65], [6.96, 2.22, 2.56], [8.49, 3.65, 7.48], [2.45, 6.21, 2.93], [3.39, 7.35, 0.8], [0.45, 4.91, 3.22], [0.59, 9.5, 7.81], [2.35, 3.56, 2.9], [6.69, 4.74, 3.36], [7.57, 7.55, 5.58], [3.34, 9.93, 4.4], [2.36, 8.93, 2.39], [8.82, 1.15, 3.66], [8.76, 3.54, 3.41], [10.09, 0.28, 5.49], [5.39, 4.15, 6.78], [3.19, 5.65, 6.6], [0.9, 5.09, 7.36], [8.6, 8.43, 1.5], [8.35, 3.47, 0.91], [9.87, 2.24, 9.49], [9.95, 7.98, 5.97], [2.51, 1.16, 2.75], [6.53, 1.9, 7.29], [1.84, 1.43, 8.58], [5.97, 7.05, 0.69], [1.66, 3.87, 9.46], [8.94, 0.97, 7.54], [4.3, 3.35, 9.14], [7.0, 9.98, 2.86], [7.43, 4.92, 5.57], [3.49, 4.85, 0.91], [4.82, 8.68, 2.44], [0.31, 7.42, 2.84], [1.34, 8.79, 4.59], [0.54, 2.71, 6.81], [3.4, 7.48, 4.73], [8.91, 0.86, 1.33], [7.72, 7.6, 9.32], [2.59, 9.27, 9.31], [6.65, 3.83, 9.04], [4.25, 0.84, 8.89], [3.37, 2.2, 4.68], [8.44, 2.35, 5.52], [0.68, 8.45, 0.59], [9.03, 6.28, 4.3], [5.48, 8.86, 4.78], [6.03, 4.55, 0.96], [4.17, 4.56, 4.57], [9.01, 6.1, 6.88], [4.71, 3.23, 2.6], [4.82, 8.49, 9.41], [0.43, 0.05, 2.89], [2.23, 0.72, 6.24], [3.03, 2.27, 0.66], [1.18, 6.33, 5.1], [1.27, 0.5, 0.68], [9.04, 9.86, 9.55], [1.86, 4.08, 5.22], [6.42, 9.59, 0.54], [6.59, 10.02, 8.38], [10.14, 7.25, 8.68], [5.46, 6.35, 5.46], [2.11, 7.84, 6.77], [3.84, 10.13, 0.92], [9.81, 4.38, 5.43], [4.65, 5.75, 9.05], [4.89, 0.9, 3.18], [2.28, 6.48, 9.01], [7.54, 1.61, 9.65], [5.03, 0.84, 5.68], [9.04, 8.88, 3.95], [7.54, 0.05, 5.57], [6.89, 5.87, 7.83], [0.72, 2.26, 4.22], [0.45, 2.68, 1.68], [4.87, 6.24, 2.77], [6.0, 2.77, 4.7], [3.01, 3.12, 7.06], [9.11, 5.1, 9.28], [5.97, 7.95, 7.3], [7.02, 7.44, 3.11], [8.41, 8.84, 7.39], [4.0, 9.38, 7.06], [8.57, 5.8, 1.84]]}}, "density": {"method": "The volume that VASP's r²SCAN gave after the learned potential's quench.", "known_error": "Against 31 measured amorphous metals it was 3% high on average, and its root-mean-square error in a change was 9%.", "g_per_cm3": 8.21}}